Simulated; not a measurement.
{"formula": "La2Pd3CuAs4", "space_group": "P-4m2", "property": "relaxed structure and formation energy", "method": {"name": "r²SCAN", "program": "dft", "known_error": "On compounds other than oxides and halides in our tests, it missed measured formation enthalpies by 0.06 eV per atom and volumes by 1.6% on average. Its competing phases and elements may have used any of our builds. Put on one zero, their energies agreed within 0.13 meV per atom in nine of ten, but about one magnetic run in fifty ended in another state."}, "notes": ["A learned potential took the relaxation's first steps, and DFT finished it. No distortion of lower symmetry was looked for, except any that an order of spins or orbitals brings, so the crystal may be unstable against one.", "The hull is built from a list of measured and predicted phases of these elements, in the same method. Most of those were relaxed by a learned potential and then loosely by DFT, which in a few left the potential's cell as it was.", "In our tests the cohesive energies of 22 transition metals missed by 0.4 eV per atom on average, and a compound carries its elements' errors in proportion.", "The states at the Fermi level are averaged over about 0.1 eV.", "A label such as Pd1 counts that element's sites, in the structure's order.", "Our list of phases has no other structure of this formula, so none was compared."], "values": {"formation_energy_eV_per_atom": -0.94, "energy_above_hull_meV_per_atom": 20, "cohesive_energy_eV_per_atom": 4.49, "band_gap_eV": 0.0, "states_at_fermi_level_per_eV_per_atom": 0.31, "unenhanced_sommerfeld_coefficient_mJ_per_K2_per_mol_of_atoms": 0.72, "density_g_per_cm3": 8.19, "volume_Å3_per_atom": 19.47, "magnetic_order": "none", "dimensions_of_bonding": 3, "is_polar": false, "nearest_neighbours_Å": {"Pd–As": 2.49, "Cu–As": 2.56, "La–Pd": 3.32}, "neighbours": {"La": "7 Pd (2 at 3.32, 4 at 3.40 and 1 at 3.63 Å), 2 Cu at 3.32 Å and 8 As (4 at 3.32 and 4 at 3.36 Å) [1 more As at 3.73 Å]", "Pd1": "4 As at 2.56 Å, 4 Cu at 3.14 Å and 4 La at 3.32 Å [PdAs₄ tetrahedron, angles 104 to 121°]", "Pd2": "5 As (1 at 2.49 and 4 at 2.51 Å) and 5 La (4 at 3.40 and 1 at 3.63 Å) [distorted PdAs₅ square pyramid]", "Cu": "4 As at 2.56 Å, 4 Pd at 3.14 Å and 4 La at 3.32 Å [CuAs₄ tetrahedron, angles 104 to 121°]", "As1 and As2": "4 Pd at 2.51 Å and 4 La at 3.32 Å", "As3": "3 Pd (1 at 2.49 and 2 at 2.56 Å), 2 Cu at 2.56 Å and 4 La at 3.36 Å"}, "shortest_distances_of_other_pairs_Å": {"Pd–Pd": 3.91}, "lowest_mixture_of_other_formulas": [{"formula": "LaPd2As2", "space_group": "P4/nmm", "share_of_atoms": 0.75, "formation_energy_eV_per_atom": -1.013, "structure_is_by_analogy": true}, {"formula": "LaCu2As2", "space_group": "Pnma", "share_of_atoms": 0.25, "formation_energy_eV_per_atom": -0.802, "structure_is_by_analogy": true}], "energy_above_that_mixture_meV_per_atom": 20}, "structure": {"cell": {"a": 4.445, "c": 9.855}, "sites": [["La", "2g", 0, 0.5, 0.2496], ["Pd", "1a", 0, 0, 0], ["Pd", "2g", 0, 0.5, 0.6183], ["Cu", "1b", 0.5, 0.5, 0], ["As", "1c", 0.5, 0.5, 0.5], ["As", "1d", 0, 0, 0.5], ["As", "2g", 0, 0.5, 0.8713]], "relaxed_in": "r²SCAN", "before_relaxation": {"source": "a calculated one from the Alexandria database", "space_group": "P-4m2", "cell": {"a": 4.45, "c": 10.002}, "sites": [["La", "2g", 0, 0.5, 0.2491], ["Pd", "1a", 0, 0, 0], ["Pd", "2g", 0, 0.5, 0.6209], ["Cu", "1b", 0.5, 0.5, 0], ["As", "1c", 0.5, 0.5, 0.5], ["As", "1d", 0, 0, 0.5], ["As", "2g", 0, 0.5, 0.8713]]}}, "notes_on_the_results": {"notes": ["Through its 8 As, La shares faces with 4 La and 5 Pd, edges with 4 La, 2 Pd and 2 Cu, and corners with 4 La, 8 Pd and 4 Cu. Through its 4 As, Pd1 shares edges with 4 La and 4 Cu, and corners with 8 La and 8 Pd (Pd–As–Pd 120 to 121°). Through its 5 As, Pd2 shares faces with 5 La, edges with 4 Pd, and corners with 4 La, 6 Pd (Pd–As–Pd 120 to 125°) and 2 Cu. Through its 4 As, Cu shares edges with 4 La and 4 Pd, and corners with 8 La, 4 Pd and 4 Cu (Cu–As–Cu 121°).", "The formation energy is relative to double hcp La, fcc Pd (ferromagnetic in r²SCAN, unlike the real metal; the moments lower that metal by about 10 meV per Pd atom), fcc Cu and black As (not its usual form).", "No lower state came from starting with parallel spins."]}, "run_times": {"relaxation_and_ground_state": ["The learned potential PET-MAD, first guess at the structure, which DFT may not use (10 atoms): 9 s on 4 vCPUs (AMD EPYC).", "r²SCAN single point, 5 runs (10 atoms): from 15 s (192 k-points, light settings) to 31 s (486 k-points) on 4 vCPUs (AMD EPYC), summing to 1.9 min.", "r²SCAN relaxation (10 atoms, 196 k-points, 5 steps): 31 s on 4 vCPUs (AMD EPYC).", "r²SCAN single point with band energies (10 atoms, 256 k-points, bands at 126 k-points): 16 s on 16 vCPUs (AMD EPYC).", "Together these used 15 vCPU-minutes."]}}